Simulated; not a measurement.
{"formula": "LiYb3Cd2", "space_group": "P-3m1", "property": "optical response and colour of a metal", "method": {"name": "r²SCAN", "program": "dft", "known_error": "In our tests on 21 metals, its reflectance near 633 nm missed the measured one by 4 percentage points in the median, but by 19 to 28 in copper, TiN and AuAl₂, and in an earlier test by 38 in VN."}, "notes": ["The spectrum is that of independent particles, without local fields or spin–orbit coupling. The free electrons' damping isn't calculated, but taken as 0.1 eV. The transitions between bands are smeared by 0.1 eV, and their lifetimes, which would smooth peaks and dips, are left out.", "A reflectance is a flat surface's at normal incidence, and the colour is that of its mirror reflection in daylight. They and ε are means over polarisations. The film is free-standing and has that mean ε, and the sunlight is AM1.5G. The sphere is far smaller than the wavelength, and a value for a range is a mean over photon energy.", "Correlation, which makes the electrons of a narrow f band heavier, is left out, so the real plasma energies are probably lower. r²SCAN misplaces the f levels of Yb, so the transitions from or to them are unreliable.", "The lowest plasmon is taken as the first energy at which ε₁ rises through zero with an ε₂ under 2, or under 5 if that zero is sharp. The strongest peak of energy loss can lie far higher.", "The remaining notes are on the crystal's structure and ground state.", "r²SCAN binds trivalent Yb too weakly, by about 0.6 eV for each Yb atom beyond its usual error, and divalent YbCl₂ by 0.4, in our tests against measurement. It also puts Yb's filled 4f levels too high, which narrows the gap of a compound of divalent Yb or closes it."], "caution": "The crystal's structure or ground state is in some doubt; see the notes after the results.", "structure": {"cell": {"a": 5.313, "c": 6.516}, "sites": [["Li", "1a", 0, 0, 0], ["Yb", "1b", 0, 0, 0.5], ["Yb", "2d", "1/3", "2/3", 0.1771], ["Cd", "2d", "1/3", "2/3", 0.6824]], "relaxed_in": "r²SCAN", "starting_structure": "a guess, made by putting other elements into another crystal's structure, and relaxing or resizing it with learned potentials"}, "values": {"unscreened_plasma_energy_of_free_electrons_eV": 3.48, "polarisation_of_plasmon_and_onset": "none, as they are those of the mean ε", "lowest_plasmon_eV": 6.83, "interband_onset_eV": null, "reflectance_percent": {"450 nm": 48, "550 nm": 51, "633 nm": 64, "650 nm": 65}, "permittivity_at_633_nm": {"ε1": -7.5, "ε2": 8.1}, "interband_ε2": {"0.5 eV": 86, "0.75 eV": 51, "1 eV": 29, "1.25 eV": 18, "1.5 eV": 12, "2 eV": 7.6, "3 eV": 7.0, "5 eV": 4.0}, "plasmonic_quality_−ε1/ε2_at_633_nm": 0.93, "colour_CIELAB": {"L*": 78, "a*": 7, "b*": 5, "C*": 9}, "sunlight_absorbed_by_an_opaque_piece_percent": 34, "daylight_through_a_10_nm_film_percent": 46, "width_of_hyperbolic_range_eV": 0.0, "absorption_of_a_small_sphere_in_water_um2_per_um3": {"400 to 700 nm": 33, "700 to 1350 nm": 5.8}, "mean_interband_ε2_from_800_to_2500_nm": 35}, "ground_state": {"method": "r²SCAN", "program": "dft", "energy_above_hull_meV_per_atom": 6, "magnetic_order": "none"}, "notes_on_the_results": {"notes": ["With the transitions between bands, the lowest plasmon lies at 6.83 eV, where the mean ε₁ rises through zero and ε₂, with the free electrons' part, is 1.8. By axis, the lowest plasmons are: 6.81 eV across c and 7.00 eV along c.", "Up to 8 eV, the mean ε₂ of the transitions between bands has local peaks of 5.6 at 4.4 eV and 2.4 at 7.4 eV. It is already over 1 at 0.3 eV, the lowest energy that is looked at, so no onset is given. A clear window, in which it stays under 1 just above the plasmon, is looked for only where the plasmon lies under 5 eV.", "At 633 nm, depending on the polarisation, it reflects 63% across c and 66% along c, a contrast of 3 points.", "The absorption of a small sphere of it in water has no strong, clear peak between 0.5 and 5 eV, but rises to 122 μm² per μm³ by 5 eV. The sphere's plasmon needs ε₁ near −3.5 and a small ε₂.", "From 6.82 eV to 7.00 eV, ε₁ is negative for one polarisation and positive for another. But to count as hyperbolic it has to be larger in size than ε₂ in both, and no such range is 0.05 eV wide. Within that stretch it comes nearest at 6.84 eV, where ε is 0.05 + 1.7i across c and −0.05 + 2.0i along c.", "The remaining notes are on the crystal's structure and ground state.", "Spin–orbit coupling takes the ground state's density of states at the Fermi level from 1.09 to 2.37 per eV per atom. So large a change may come from a sharp peak, and is then unreliable."]}, "run_times": {"this_property": ["r²SCAN single point with independent-particle optics (6 atoms, 448 k-points, 118 bands, k·p interpolation between the k-points): 79 s on 4 vCPUs (Intel Xeon)."]}}